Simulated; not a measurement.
{"formula": "GeS2", "space_group": "P2_1/c", "property": "the band gap in LAK, TASK, mTASK or HLE17, semilocal stand-ins for a hybrid", "method": {"name": "a meta-GGA made for gaps, starting from the crystal as relaxed in r²SCAN+rVV10", "program": "VASP 6.6.1", "settings": {"functional": "mTASK"}, "run_in": "mTASK", "in_general": "Each meta-GGA is self-consistent on the ground state's structure and magnetic order, without spin–orbit coupling. Against measured gaps, our mean signed errors for s–p semiconductors and for insulators over 4.5 eV were: TASK +0.1 and −0.5 eV, mTASK +0.4 and +0.5, LAK −0.2 and −2.4, HLE17 −0.3 and −1.7, and r²SCAN −0.6 and −2.5. All were low for oxides with empty d shells, and TASK averaged −0.7 in oxides and fluorides. VASP gives the levels, and our own scripts find the band edges. Any check in GPAW calls Libxc through a wrapper of our own for LAK and HLE17, and makes some of its PAW files afresh."}, "structure": {"cell": {"a": 6.719, "b": 16.122, "c": 11.445, "beta": 90.79}, "sites": [["Ge", "4e", 0.1576, 0.1527, 0.279], ["Ge", "4e", 0.1734, 0.6925, 0.7761], ["Ge", "4e", 0.329, 0.1516, 0.7208], ["Ge", "4e", 0.3399, 0.5026, 0.7045], ["S", "4e", 0.0731, 0.1691, 0.5998], ["S", "4e", 0.1686, 0.6772, 0.2133], ["S", "4e", 0.1763, 0.6091, 0.622], ["S", "4e", 0.2213, 0.0364, 0.3779], ["S", "4e", 0.2727, 0.1129, 0.1053], ["S", "4e", 0.3293, 0.2442, 0.8633], ["S", "4e", 0.3332, 0.0257, 0.8006], ["S", "4e", 0.4202, 0.6677, 0.9019]], "relaxed_in": "r²SCAN+rVV10", "starting_structure": "a measured one from the Crystallography Open Database"}, "values": {"band_gap_in_mTASK_in_eV": 3.67, "excess_of_the_least_direct_gap_over_the_band_gap_in_mTASK_in_eV": 0}, "notes_on_the_results": {"notes": ["Band gap in mTASK, by VASP, on the structure that r²SCAN+rVV10 gave: 3.67 eV, direct, at Γ.", "Band gap in r²SCAN+rVV10 itself, by our DFT code in the ground state: 2.72 eV, direct, at a point near k = (0, 0, 0.11). Here k is in the reciprocal axes of the conventional cell."]}, "run_times": {"this_calculation": ["VASP, mTASK ground state and band-edge search (48 atoms, 8 k-points): 72 min on 16 vCPUs (AMD EPYC)."]}}